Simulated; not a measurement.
{"formula": "KTl2OsCl8", "space_group": "P2/m", "property": "relaxed structure and formation energy", "method": {"name": "r²SCAN+rVV10", "program": "our DFT code"}, "notes": ["The values with spin–orbit coupling rest on a further run, with no atom moved and the spins started along c. All the others leave it out. In our tests on six compounds, our DFT code and VASP differed by 0.01 eV per atom on average in the coupling's effect on the formation energy.", "The hull is built from a list of measured and predicted phases of these elements, in the same method. Most of those were relaxed by a learned potential and then loosely by DFT, which in a few left the potential's cell as it was.", "In our tests the cohesive energies of 22 transition metals missed by 0.4 eV per atom on average, and a compound carries its elements' errors in proportion.", "Without spin–orbit coupling, which lowers free atoms of Tl, Pb, Bi and Po, the cohesive energy is too high.", "A label such as Cl1 counts that element's sites, in the structure's order.", "The formation energy is relative to bcc K, hcp Tl, hcp Os and Cl₂ molecules.", "Our list of phases has no other structure of this formula, so none was compared.", "Its gap is called direct or indirect in the zone of the magnetic cell, which is twice as large as the crystal's primitive cell and folds its bands.", "Its two gaps alone don't show whether spin–orbit coupling has inverted the bands.", "Without a U, the gap in r²SCAN+rVV10 of a compound with moments on an open d shell can be several times too narrow.", "The magnetic orders were compared without spin–orbit coupling, which is strong on Os, and can change which is lowest.", "r²SCAN+rVV10 can choose the wrong magnetic order, or give one to a crystal that really has none."], "structure": {"cell": {"a": 5.707, "b": 8.965, "c": 7.44, "beta": 114.78}, "sites": [["K", "1a", 0, 0, 0], ["Tl", "2k", 0, 0.2413, 0.5], ["Os", "1b", 0, 0.5, 0], ["Cl", "2m", 0.3165, 0, 0.7323], ["Cl", "2n", 0.2295, 0.5, 0.8106], ["Cl", "4o", 0.2647, 0.3157, 0.2051]], "relaxed_in": "r²SCAN+rVV10", "before_relaxation": {"source": "a calculated one from the Alexandria database", "space_group": "P2/m", "cell": {"a": 6.124, "b": 9.074, "c": 7.895, "beta": 111.46}, "sites": [["K", "1a", 0, 0, 0], ["Tl", "2k", 0, 0.2401, 0.5], ["Os", "1b", 0, 0.5, 0], ["Cl", "2m", 0.2661, 0, 0.7277], ["Cl", "2n", 0.2284, 0.5, 0.8228], ["Cl", "4o", 0.2379, 0.3181, 0.1877]]}}, "values": {"formation_energy_eV_per_atom": -1.108, "energy_above_hull_meV_per_atom": 91, "cohesive_energy_eV_per_atom": 3.17, "band_gap_eV": 0.27, "gap_is_direct": false, "least_direct_gap_eV": 0.43, "density_g_per_cm3": 4.43, "volume_Å3_per_atom": 28.8, "magnetic_order": "antiferromagnetic", "kind_of_order_is_decided_in_this_method": true, "net_moment_μB_per_formula_unit": 0.0, "formation_energy_with_spin_orbit_eV_per_atom": -1.084, "band_gap_with_spin_orbit_eV": 0.17, "dimensions_of_bonding": 3, "is_polar": false, "nearest_neighbours_Å": {"Os–Cl": 2.29, "Tl–Cl": 2.88, "K–Cl": 3.2}, "neighbours": {"K": "8 Cl (2 at 3.20, 4 at 3.27 and 2 at 3.56 Å)", "Tl": "6 Cl (2 at 2.88, 2 at 3.15 and 2 at 3.21 Å)", "Os": "6 Cl (2 at 2.29 and 4 at 2.33 Å) [OsCl₆ octahedron]", "Cl1": "2 Tl at 2.88 Å (97° apart) and 2 K at 3.20 and 3.56 Å", "Cl2": "1 Os at 2.29 Å and 2 Tl at 3.15 Å", "Cl3": "1 Os at 2.33 Å, 1 Tl at 3.21 Å and 1 K at 3.27 Å"}, "lowest_mixture_of_other_formulas": [{"formula": "Tl2OsCl6", "space_group": "I4/mmm", "share_of_atoms": 0.6, "formation_energy_eV_per_atom": -1.005, "structure_is_by_analogy": true}, {"formula": "K3TlCl6", "space_group": "P2_1/c", "share_of_atoms": 0.167, "formation_energy_eV_per_atom": -1.805, "structure_is_by_analogy": true}, {"formula": "KOsCl6", "space_group": "C2/c", "share_of_atoms": 0.133, "formation_energy_eV_per_atom": -1.147, "structure_is_from": "our own calculations"}, {"formula": "KTlCl4", "space_group": "I4_1/a", "share_of_atoms": 0.1, "formation_energy_eV_per_atom": -1.424, "structure_is_from": "the Materials Project"}], "energy_above_that_mixture_meV_per_atom": 91}, "notes_on_the_results": {"notes": ["DFT reaches this structure both by itself and after a learned potential has taken the relaxation's first steps. No distortion of lower symmetry was looked for, except any that an order of spins or orbitals brings, so the crystal may be unstable against one.", "Through its 6 Cl, Tl shares edges with 2 Tl and 2 Os. Through its 6 Cl, Os shares edges with 4 Tl. That count leaves out K.", "The crystal's strongest bonds, judged by their lengths, formed layers before its relaxation, and now form a three-dimensional network. A bond that joins them, K–Cl, has shortened from 4.21 to 3.56 Å."], "on_the_method": {"known_error": "On compounds with a large volume per atom in our tests, it missed measured formation enthalpies by 0.06 eV per atom and volumes by 1.7% on average. Its competing phases and elements may have used any of our builds. Put on one zero, their energies agreed within 0.13 meV per atom in nine of ten, but about one magnetic run in fifty ended in another state."}}, "run_times": {"relaxation_and_ground_state": ["The learned potential PET-MAD, first guess at the structure, which DFT may not use (12 atoms): 12 s on 4 vCPUs (AMD EPYC).", "Our DFT code, r²SCAN+rVV10 single point, 3 runs (12 atoms): from 16 s (60 k-points, light settings) to 76 s (32 k-points, spin-polarised) on 4 vCPUs (Intel Xeon), summing to 1.9 min.", "Our DFT code, r²SCAN+rVV10 single point, 19 runs (spin-polarised, light settings): from 10 s (12 atoms, 60 k-points) to 19 s (24 atoms, 24 k-points) on 16 vCPUs (Intel Xeon), summing to 4.4 min.", "Our DFT code, r²SCAN+rVV10 relaxation, 6 runs (spin-polarised): from 14 s (12 atoms, 48 k-points, 2 steps) to 60 s (12 atoms, 120 k-points, 10 steps) on 16 vCPUs (Intel Xeon), summing to 3.5 min.", "Our DFT code, r²SCAN+rVV10 single point with band energies, 4 runs (24 atoms, spin-polarised): from 14 s (24 k-points, bands at 12 k-points) to 2.4 min (75 k-points, bands at 94 k-points) on 16 vCPUs (Intel Xeon), summing to 4.9 min.", "Our DFT code, r²SCAN+rVV10+SOC single point with band energies, 2 runs (24 atoms, 24 k-points): 54 s (bands at 12 k-points) and 76 s (with a search for the band edges over many further k-points) on 16 vCPUs (Intel Xeon).", "Together these used 4.1 vCPU-hours."]}}